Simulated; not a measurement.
{"formula": "BAs", "space_group": "F-43m", "property": "point defect", "of": {"defect": "Ge on As's site"}, "method": {"name": "r²SCAN supercell at one k-point, searched from several starting structures in PBEsol, corrected for its size, and set against HSE06's band edges, with the energies of the states that are stable or nearly so from a larger supercell of 128 atoms", "program": "VASP 6.6.1, with our DFT code for the band edges and the permittivity, and pydefect 0.10.1 for the correction", "known_error": "Twenty-four acceptors' levels were 0.26 eV from measured ones on average, and mostly too deep; formation energies were 0.5 eV off for Schottky and Frenkel pairs, nearly all in halides, and a like calculation of neutral oxygen vacancies was 0.8 eV off; those tests had no larger supercell, with which 21 acceptors' error fell from 0.22 to 0.16 eV."}, "notes": ["Charges from +1 to −1 were calculated, in a supercell of 54 atoms whose images lie 10.1 Å apart. There, at one mean-value k-point, away from Γ, VASP relaxed six defect structures with PBEsol, and then, with r²SCAN, the best at each charge that the defect held. A relaxation stops, often at its first step in the second functional, once it is predicted to gain under 4 meV more in the first or 8 meV in the second, and that gain is counted. One that runs out of steps may have up to 50 meV left. The size correction (after Kumagai and Oba) uses a static permittivity of 9.4.", "Only the nearest neighbours are listed, so longer bonds may be left out.", "The remaining notes are on the crystal's structure and ground state.", "The gap in r²SCAN is typically 20 to 30% too narrow, by our tests."], "caution": "Some of these results are doubtful; see the notes after them.", "values": {"host_band_gap_eV": 1.83, "stable_charges": [0, -1], "transition_levels": [{"charges": "0/-1", "above_valence_band_eV": 0.07, "below_conduction_band_eV": 1.76, "kind": "shallow acceptor"}], "formation_energy_with_fermi_level_at_valence_band_top_eV": {"0": 1.73, "-1": 1.8}, "formation_energy_with_fermi_level_in_mid_gap_eV": 0.88, "growth_for_these_energies": {"favours_the_defect": "most", "chemical_potentials_from_elements_at_0_K_eV": {"Ge": -0.19, "As": 0.0}, "in_equilibrium_with": ["the phases into which the crystal would decompose, in its place", "solid B₆As from the Materials Project", "solid GeAs₂ from the Materials Project"]}}, "structure": {"cell": {"a": 4.784}, "sites": [["B", "4a", 0, 0, 0], ["As", "4c", 0.25, 0.25, 0.25]], "relaxed_in": "r²SCAN", "starting_structure": "a measured one from the Crystallography Open Database"}, "ground_state": {"method": "r²SCAN", "program": "our DFT code", "energy_above_hull_meV_per_atom": 19, "magnetic_order": "none"}, "notes_on_the_results": {"notes": ["Aligned by the mean electrostatic potential, HSE06's valence-band top lies 0.30 eV below r²SCAN's, and its conduction-band bottom 0.16 eV above r²SCAN's, whose gap is 1.38 eV with the supercell's settings. Unless it is said below, a deep level stays put while those edges move, so its depth changes by that edge's shift.", "With r²SCAN, VASP also relaxed the states that are stable or nearly so in a larger supercell, of 128 atoms whose images lie 13.5 Å apart, and corrected them likewise. That changed their energies by −0.08 eV at +1 and 0.00 eV at −1. The results include those changes, while the structures and any other state's energy are the first cell's. Counting from the valence-band top, the first cell alone gave (0/−1) shallow, about 0.074 eV from the valence-band top by a hydrogen-like model.", "The level (0/−1) is shallow: no deeper state of its hole was found by a search that began in PBEsol, and a hydrogen-like model with a calculated band mass of 0.47 free-electron masses binds it by roughly 0.074 eV.", "At a charge of −1, it has 4 B at 2.07 Å, where As had 4 B at 2.07 Å.", "These energies put the crystal 19 meV per atom above its competing phases of other formulas, which is within the functional's error, so it is taken as level with them, which narrows the chemical potentials' range or fixes them.", "With the Fermi level at the valence-band top, the formation energy is 1.73 eV at a charge of +1. By these runs that charge is never stable, and in a larger cell the defect may not keep it.", "With the Fermi level less than 0.03 eV below the conduction-band bottom its energy is below zero, so it would form until it had pushed the Fermi level back."]}, "run_times": {"this_property": ["Our DFT code, r²SCAN single point (2 atoms, 7×7×7 k-mesh): 3 s on 4 vCPUs (AMD EPYC).", "Our DFT code, HSE06 single point with band energies (2 atoms, 8×8×8 k-mesh, bands at 2 k-points): 8 s on 16 vCPUs (AMD EPYC).", "Our DFT code, r²SCAN single point with band energies (2 atoms, 9×9×9 k-mesh, bands at 4 k-points): 4 s on 4 vCPUs (AMD EPYC).", "Our DFT code, r²SCAN DFPT Γ-point phonons, permittivity and Born charges with their ground state (2 atoms, 7×7×7 k-mesh, 7×7×7 k-mesh for the density and further k-points of its own for the field's response): 9 s on 4 vCPUs (AMD EPYC).", "pydefect, finite-size charge corrections, 8 runs: 2 to 3 s each on 4 vCPUs (Intel Xeon), summing to 17 s.", "Its runs, timed or not, include those on the perfect crystal, and any on an element, but not those behind its hull of competing phases."]}}